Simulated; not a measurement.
{"molecule": "Zr(CH2tBu)Cl3", "what": "How trichloro(neopentyl)zirconium ionises, takes up an electron and breaks into ions, in the gas", "formula": "C5H11Cl3Zr", "ligands": {"CH2tBu": "neopentyl"}, "about": "Each species is calculated as one molecule in vacuum, in its lowest form found. Molecules are chosen to fill series, and some have never been made.", "series": ["The ions of M(CH2tBu)Cl3, in the gas", "The ions of ZrCl3X, in the gas", "Ions by the loss of CH2tBu from M(CH2tBu)Cl3, in the gas", "Ions by the loss of X from ZrCl3X, in the gas", "Ions by the loss of Cl from M(CH2tBu)Cl3, in the gas", "Ions by the loss of Cl from ZrCl3X, in the gas"], "method": {"program": "PySCF 2.15.1, with density fitting. Our own code converges most of its orbitals, by direct minimisation, moves the atoms, and does some of its sums in a faster order.", "structures": "Relaxed in ωB97X-D3(BJ) and def2-TZVP (def2-SVP on C and H past 12 atoms), with core potentials beyond Kr, and with diffuse s and p functions for an anion. Differences of its forces gave the harmonic vibrations. Hirshfeld's charges and spins rest on spherical, spin-restricted Hartree–Fock atoms in their ground configurations, with fractional fillings.", "search": "A neutral's shapes, conformers and spins were searched with the learned potential OrbMol-v2, and then with DFT. Each ion was relaxed in its likely spins, first in def2-SVP, from the neutral's structure, from forms that the potential proposed and, with up to 8 atoms, from stretched and bent ones. It's the lowest form that any start reached, even if its bonds changed. Other isomers weren't searched for, and may lie lower.", "energies": "Differences of single points on those structures, with all electrons and scalar relativity (X2C), in x2c-TZVPPall with diffuse s, p and d functions (on H, x2c-TZVPall with a diffuse s). Each electronic state is the lowest found in ωB97X-D3(BJ), and the other methods start from it. Open shells are unrestricted, and so is a singlet where that was found to lower it. The main method is ωB97M-V, whose VV10 term is added after convergence, and B2GP-PLYP is a double hybrid. Each species has the spin that is lowest in ωB97M-V, unless all three other functionals put another lower. PBE0, and r²SCAN more so, tend to spread a hole or an extra electron too widely, which makes such ions too stable. An anion counts only if it holds its electron, in ωB97M-V and at its own structure, since the energy of one that doesn't depends on the basis.", "shared_terms": "Every method's value includes the same spin–orbit shift, from two-component X2C with Boettger's screening, in a split-valence basis, with 30% exact and 70% non-collinear Slater exchange, whose spin part is scaled where a transition metal's spin would otherwise change. In tests that scaling itself lowered a state by up to 0.14 eV (2% of an ionisation energy), and which states had it isn't recorded. The shift can also miss much of a degenerate level's lowering, which matters most in small radicals of heavy metals. Adiabatic values and thresholds are for 0 K, with the same unscaled zero-point energies. Vertical ones have none. An affinity is positive where the anion lies below the neutral.", "neutrals_whose_search_was_refined_in_PBE0-D3(BJ)_in_dft": ["Zr(CH2tBu)Cl3", "ZrCl3", "CH2tBu"]}, "checks_against_measurements": ["On 24 measured vertical ionisation energies of transition metals' compounds (d⁰ and d¹⁰ halides and oxides, metallocenes and two carbonyls), ωB97M-V is off by a mean of 0.22 eV (2.3%), which passes the limit of 5% that was set beforehand, as do its trends. It had no case like this one, so this counts as unchecked.", "On 23 measured adiabatic ionisation energies of transition metals' compounds (small oxides, carbonyls, Cp compounds and three monofluorides), ωB97M-V is off by a mean of 0.22 eV (2.9%), which passes the limit of 5% that was set beforehand, as do its trends. It had no case like this one, so this counts as unchecked.", "On 36 measured adiabatic electron affinities of transition metals' compounds (mostly oxides and carbonyls, with only two halides), ωB97M-V is off by a mean of 0.20 eV (9.8%), which passes the limit of 12% that was set beforehand, as do its trends. It had no case like this one, so this counts as unchecked.", "On 14 measured vertical detachment energies (two thirds of them of metal halides' closed-shell anions), ωB97M-V is off by a mean of 0.13 eV (2.7%), but that is too few to judge. It gave no value for 1 more. Its mean signed error is -2.0%, and its largest is 0.22 eV. Its differences between related molecules are 17% off, and 5 of the 5 that are clearly not zero have the right sign. The other methods' mean errors are PBE0-D3(BJ) 11.1% on 14, r²SCAN-D4 15.0% on 14, B2GP-PLYP-D3(BJ) 5.4% on 14, CCSD(T) 1.2% on 14.", "On 16 measured thresholds of dissociative ionisation (of halomethanes, three hydrides and three carbonyls), ωB97M-V is off by a mean of 0.25 eV (2.1%), which passes the limit of 3% that was set beforehand, as do its trends. It had no case like this one, so this counts as unchecked.", "Vertical affinities and the other thresholds have no check of their own."], "check_of_the_search": "120 of these molecules, of up to 25 atoms, were drawn at random and calculated again from other starts, with twice the search. Of 63 main-group ones, 59 kept their ionisation energies and adiabatic affinity within 0.05 eV (about 0.5% of an ionisation energy), and in 1 a value changed by over 0.2 eV or only one search found the ion. Of 57 with a transition metal, 54 kept their ionisation energies and adiabatic affinity within 0.05 eV (about 0.5% of an ionisation energy), and in none a value changed by over 0.2 eV or only one search found the ion.", "check_in_a_second_code": "Psi4 1.11 repeated ωB97M-V's single points for 56 small molecules drawn at random, from its own first guess and with no search for the electronic state. Of 99 adiabatic ionisation energies and affinities, 88 agree within 0.02 eV (about 0.2% of an ionisation energy, or 1% of an affinity), and 9 differ by over 0.1 eV. In 8 of those Psi4's total energies are the higher, as they would be if it stopped in a higher state. The median difference is 0.3 meV. ", "doubts": ["Some of these results are doubtful; see the notes after them."], "ionisation": {"vertical_ionisation_energy": {"eV": {"ωB97M-V": 9.6, "PBE0-D3(BJ)": 9.39, "r²SCAN-D4": 9.22, "B2GP-PLYP-D3(BJ)": 9.51}, "agreement": "They agree on its sign, and span 0.38 eV (4% of ωB97M-V's).", "of_which_eV": {"spin–orbit": 0.0}}, "adiabatic_ionisation_energy": {"the_ion_is": "rearranged", "eV": {"ωB97M-V": 8.7, "PBE0-D3(BJ)": 8.53, "r²SCAN-D4": 8.42, "B2GP-PLYP-D3(BJ)": 8.6}, "agreement": "They agree on its sign, and span 0.28 eV (3% of ωB97M-V's).", "of_which_eV": {"zero-point": -0.02, "spin–orbit": 0.0}}, "the_ion's_relaxation_from_the_neutral's_structure_in_ωB97M-V_eV": -0.88, "the_orbital_that_is_emptied_in_ωB97M-V": {"percent_on": {"C 2p": 67, "Zr 4d": 17, "H 1s": 6}, "rms_radius_Å": 1.8, "without_that_electron_it_is_a": "doublet"}, "notes": ["Zr(CH2tBu)Cl3⁺ has 2 new Zr–C contacts at a bonding distance (2.86, 2.88 Å) and 2 new Zr–H contacts at a bonding distance (2.31, 2.32 Å).", "A spectrum is unlikely to show the adiabatic value, since that form is so unlike the neutral, and a barrier may lie between them."]}, "attachment": {"vertical_electron_affinity": {"eV": {"ωB97M-V": 0.75, "PBE0-D3(BJ)": 0.71, "r²SCAN-D4": 0.6, "B2GP-PLYP-D3(BJ)": 0.59}, "agreement": "They agree on its sign, and span 0.16 eV (21% of ωB97M-V's).", "of_which_eV": {"spin–orbit": 0.0}}, "adiabatic_electron_affinity": {"eV": {"ωB97M-V": 1.3, "PBE0-D3(BJ)": 1.2, "r²SCAN-D4": 1.17, "B2GP-PLYP-D3(BJ)": 1.14}, "agreement": "They agree on its sign, and span 0.16 eV (12% of ωB97M-V's).", "of_which_eV": {"zero-point": 0.04, "spin–orbit": 0.0}}, "anion's_vertical_detachment_energy": {"eV": {"ωB97M-V": 1.8, "PBE0-D3(BJ)": 1.73, "r²SCAN-D4": 1.64, "B2GP-PLYP-D3(BJ)": 1.64}, "agreement": "They agree on its sign, and span 0.16 eV (9% of ωB97M-V's).", "of_which_eV": {"spin–orbit": 0.0}}, "the_ion's_relaxation_from_the_neutral's_structure_in_ωB97M-V_eV": -0.51, "the_extra_electron's_orbital_in_the_relaxed_anion_in_ωB97M-V": {"percent_on": {"Zr 4d": 75, "Cl 3p": 9, "Zr 5s": 6, "beyond the free atoms' filled and partly filled shells": 6}, "rms_radius_Å": 1.6, "without_that_electron_it_is_a": "singlet"}}, "breaking": {"a_threshold_is": "The least energy that an electron has to bring, for two parts at rest in their lowest forms. An ion can appear later than that, since no barrier or rate of breaking is calculated, and attachment happens only at the molecule's resonances, which aren't calculated either. A negative threshold means that the step gives out energy. To break a bond into neutrals or an ion pair, an electron usually has to excite the molecule first, which can take several eV more than the energy given. Only the breaks that are listed were calculated, and another, such as one within a ligand or the loss of H2 or HX, may need less.", "breaks": [{"parts": [{"species": "ZrCl3", "name": "zirconium trichloride", "spins": {"ZrCl3": "doublet", "ZrCl3⁺": "singlet", "ZrCl3⁻": "singlet"}, "in_ωB97M-V_eV": {"adiabatic ionisation energy": 7.89, "adiabatic electron affinity": 1.42}}, {"species": "CH2tBu", "name": "neopentyl radical", "spins": {"CH2tBu": "doublet", "CH2tBu⁺": "singlet", "CH2tBu⁻": "singlet"}, "in_ωB97M-V_eV": {"adiabatic ionisation energy, to CH2tBu⁺ (rearranged)": 6.37, "adiabatic electron affinity": 0.12}, "notes": ["CH2tBu⁺ has 1 stretched or broken C–C bond (2.40 Å) and 1 new C–C contact at a bonding distance (1.57 Å)."]}], "thresholds": [{"bond dissociation energy at 0 K": "Zr(CH2tBu)Cl3 → ZrCl3 + CH2tBu", "eV": {"ωB97M-V": 2.9, "PBE0-D3(BJ)": 2.84, "r²SCAN-D4": 2.72, "B2GP-PLYP-D3(BJ)": 2.96}, "agreement": "They agree on its sign, and span 0.24 eV (8% of ωB97M-V's).", "of_which_eV": {"zero-point": -0.11, "spin–orbit": 0.0}}, {"dissociative ionisation": "e⁻ + Zr(CH2tBu)Cl3 → ZrCl3⁺ + CH2tBu + 2 e⁻", "eV": {"ωB97M-V": 10.79, "PBE0-D3(BJ)": 10.65, "r²SCAN-D4": 10.49, "B2GP-PLYP-D3(BJ)": 10.79}, "agreement": "They agree on its sign, and span 0.30 eV (3% of ωB97M-V's).", "of_which_eV": {"zero-point": -0.09, "spin–orbit": 0.0}, "dissociation_energy_of_Zr(CH2tBu)Cl3⁺_into_these_in_ωB97M-V_eV": 2.09}, {"dissociative ionisation": "e⁻ + Zr(CH2tBu)Cl3 → ZrCl3 + CH2tBu⁺ (rearranged) + 2 e⁻", "eV": {"ωB97M-V": 9.27, "PBE0-D3(BJ)": 9.26, "r²SCAN-D4": 9.19, "B2GP-PLYP-D3(BJ)": 9.41}, "agreement": "They agree on its sign, and span 0.22 eV (2% of ωB97M-V's).", "of_which_eV": {"zero-point": -0.06, "spin–orbit": 0.0}, "dissociation_energy_of_Zr(CH2tBu)Cl3⁺_into_these_in_ωB97M-V_eV": 0.57}, {"dissociative attachment": "e⁻ + Zr(CH2tBu)Cl3 → ZrCl3⁻ + CH2tBu", "eV": {"ωB97M-V": 1.48, "PBE0-D3(BJ)": 1.55, "r²SCAN-D4": 1.43, "B2GP-PLYP-D3(BJ)": 1.66}, "agreement": "They agree on its sign, and span 0.23 eV (16% of ωB97M-V's).", "of_which_eV": {"zero-point": -0.13, "spin–orbit": 0.0}, "dissociation_energy_of_Zr(CH2tBu)Cl3⁻_into_these_in_ωB97M-V_eV": 2.78}, {"dissociative attachment": "e⁻ + Zr(CH2tBu)Cl3 → ZrCl3 + CH2tBu⁻", "eV": {"ωB97M-V": 2.78, "PBE0-D3(BJ)": 2.87, "r²SCAN-D4": 2.76, "B2GP-PLYP-D3(BJ)": 2.93}, "agreement": "They agree on its sign, and span 0.17 eV (6% of ωB97M-V's).", "of_which_eV": {"zero-point": -0.15, "spin–orbit": 0.0}, "dissociation_energy_of_Zr(CH2tBu)Cl3⁻_into_these_in_ωB97M-V_eV": 4.08}, {"ion pair": "e⁻ + Zr(CH2tBu)Cl3 → ZrCl3⁻ + CH2tBu⁺ (rearranged) + e⁻", "eV": {"ωB97M-V": 7.85, "PBE0-D3(BJ)": 7.97, "r²SCAN-D4": 7.91, "B2GP-PLYP-D3(BJ)": 8.11}, "agreement": "They agree on its sign, and span 0.26 eV (3% of ωB97M-V's).", "of_which_eV": {"zero-point": -0.08, "spin–orbit": 0.0}}]}, {"parts": [{"species": "Zr(CH2tBu)Cl2", "name": "dichloro(neopentyl)zirconium", "spins": {"Zr(CH2tBu)Cl2": "doublet", "Zr(CH2tBu)Cl2⁺": "singlet", "Zr(CH2tBu)Cl2⁻": "singlet"}, "in_ωB97M-V_eV": {"adiabatic ionisation energy, to Zr(CH2tBu)Cl2⁺ (rearranged)": 6.28, "adiabatic electron affinity": 1.13}, "notes": ["Zr(CH2tBu)Cl2⁺ has 2 new Zr–C contacts at a bonding distance (2.47, 2.48 Å).", "In the search's def2-SVP, the lowest form with the neutral's bonds is a triplet 2.0 eV higher, which may not be a minimum."]}, {"species": "Cl", "name": "chlorine atom", "spins": {"Cl": "doublet", "Cl⁺": "triplet", "Cl⁻": "singlet"}, "in_ωB97M-V_eV": {"adiabatic ionisation energy": 12.99, "adiabatic electron affinity": 3.59}}], "thresholds": [{"bond dissociation energy at 0 K": "Zr(CH2tBu)Cl3 → Zr(CH2tBu)Cl2 + Cl", "eV": {"ωB97M-V": 5.1, "PBE0-D3(BJ)": 5.08, "r²SCAN-D4": 5.13, "B2GP-PLYP-D3(BJ)": 5.18}, "agreement": "They agree on its sign, and span 0.10 eV (2% of ωB97M-V's).", "of_which_eV": {"zero-point": -0.06, "spin–orbit": -0.04}}, {"dissociative ionisation": "e⁻ + Zr(CH2tBu)Cl3 → Zr(CH2tBu)Cl2⁺ (rearranged) + Cl + 2 e⁻", "eV": {"ωB97M-V": 11.38, "PBE0-D3(BJ)": 11.29, "r²SCAN-D4": 11.35, "B2GP-PLYP-D3(BJ)": 11.34}, "agreement": "They agree on its sign, and span 0.09 eV (1% of ωB97M-V's).", "of_which_eV": {"zero-point": -0.03, "spin–orbit": -0.04}, "dissociation_energy_of_Zr(CH2tBu)Cl3⁺_into_these_in_ωB97M-V_eV": 2.68}, {"dissociative ionisation": "e⁻ + Zr(CH2tBu)Cl3 → Zr(CH2tBu)Cl2 + Cl⁺ + 2 e⁻", "eV": {"ωB97M-V": 18.09, "PBE0-D3(BJ)": 18.05, "r²SCAN-D4": 18.16, "B2GP-PLYP-D3(BJ)": 18.06}, "agreement": "They agree on its sign, and span 0.11 eV (1% of ωB97M-V's).", "of_which_eV": {"zero-point": -0.06, "spin–orbit": -0.01}, "dissociation_energy_of_Zr(CH2tBu)Cl3⁺_into_these_in_ωB97M-V_eV": 9.39}, {"dissociative attachment": "e⁻ + Zr(CH2tBu)Cl3 → Zr(CH2tBu)Cl2⁻ + Cl", "eV": {"ωB97M-V": 3.98, "PBE0-D3(BJ)": 4.07, "r²SCAN-D4": 4.1, "B2GP-PLYP-D3(BJ)": 4.1}, "agreement": "They agree on its sign, and span 0.12 eV (3% of ωB97M-V's).", "of_which_eV": {"zero-point": -0.09, "spin–orbit": -0.04}, "dissociation_energy_of_Zr(CH2tBu)Cl3⁻_into_these_in_ωB97M-V_eV": 5.28}, {"dissociative attachment": "e⁻ + Zr(CH2tBu)Cl3 → Zr(CH2tBu)Cl2 + Cl⁻", "eV": {"ωB97M-V": 1.52, "PBE0-D3(BJ)": 1.56, "r²SCAN-D4": 1.56, "B2GP-PLYP-D3(BJ)": 1.67}, "agreement": "They agree on its sign, and span 0.15 eV (10% of ωB97M-V's).", "of_which_eV": {"zero-point": -0.06, "spin–orbit": 0.0}, "dissociation_energy_of_Zr(CH2tBu)Cl3⁻_into_these_in_ωB97M-V_eV": 2.82}, {"ion pair": "e⁻ + Zr(CH2tBu)Cl3 → Zr(CH2tBu)Cl2⁺ (rearranged) + Cl⁻ + e⁻", "eV": {"ωB97M-V": 7.79, "PBE0-D3(BJ)": 7.77, "r²SCAN-D4": 7.78, "B2GP-PLYP-D3(BJ)": 7.83}, "agreement": "They agree on its sign, and span 0.06 eV (1% of ωB97M-V's).", "of_which_eV": {"zero-point": -0.03, "spin–orbit": 0.0}}]}], "notes": ["In ωB97M-V the lowest dissociative ionisation here is e⁻ + Zr(CH2tBu)Cl3 → ZrCl3 + CH2tBu⁺ (rearranged) + 2 e⁻, at 9.27 eV. It's the lowest in the other methods too.", "Of the thresholds given, the lowest whose ion keeps its own bonds is e⁻ + Zr(CH2tBu)Cl3 → ZrCl3⁺ + CH2tBu + 2 e⁻, at 10.79 eV.", "In ωB97M-V the lowest dissociative attachment here is e⁻ + Zr(CH2tBu)Cl3 → ZrCl3⁻ + CH2tBu, at 1.48 eV. It's the lowest in the other methods too."]}, "structures": [{"species": "Zr(CH2tBu)Cl3", "spin": "singlet", "in_ωB97X-D3(BJ)": {"parts": [{"part": "Zr", "count": 1, "Hirshfeld_charge_e": 0.62}, {"part": "CH2tBu", "count": 1, "distances_Å": {"Zr–C": 2.17}, "Hirshfeld_charge_e": -0.07}, {"part": "Cl", "count": 3, "distances_Å": {"Zr–Cl": 2.333}, "Hirshfeld_charge_e": -0.18}], "angles_degrees": {"C–Zr–Cl": [103, 107, 110], "Cl–Zr–Cl": [111, 114]}, "zero_point_energy_eV": 4.156, "atoms_Å": "Zr 0.000 0.000 0.000; C 0.995 0.519 -3.144; C 0.423 -0.907 -3.064; C -1.025 -0.906 -3.577; C 1.269 -1.841 -3.944; C 0.455 -1.394 -1.600; H 0.378 1.241 -2.576; H 1.015 0.882 -4.185; H 2.023 0.563 -2.750; H -1.669 -0.248 -2.974; H -1.452 -1.922 -3.547; H -1.067 -0.553 -4.621; H 2.322 -1.844 -3.618; H 1.240 -1.524 -5.000; H 0.894 -2.876 -3.889; H -0.147 -2.313 -1.463; H 1.493 -1.669 -1.307; Cl -1.924 1.219 -0.505; Cl -0.347 -1.393 1.830; Cl 1.898 1.318 0.323"}}, {"species": "Zr(CH2tBu)Cl3⁺", "spin": "doublet", "⟨S²⟩_in_ωB97M-V": 0.75, "starts_relaxed": {"by the learned potential": 24, "by DFT": 3}, "in_ωB97X-D3(BJ)": {"parts": [{"part": "Zr", "count": 1, "Hirshfeld_charge_e": 0.64, "Hirshfeld_spin": 0.15}, {"part": "CH2tBu", "count": 1, "distances_Å": {"Zr–C": 2.483}, "Hirshfeld_charge_e": 0.62, "Hirshfeld_spin": 0.81}, {"part": "Cl", "count": 1, "distances_Å": {"Zr–Cl": 2.295}, "Hirshfeld_charge_e": -0.09, "Hirshfeld_spin": 0.03}, {"part": "Cl", "count": 2, "distances_Å": {"Zr–Cl": 2.279}, "Hirshfeld_charge_e": -0.09, "Hirshfeld_spin": 0.01}], "angles_degrees": {"C–Zr–Cl": [93, 94, 142], "Cl–Zr–Cl": [107, 108, 110]}, "zero_point_energy_eV": 4.136, "atoms_Å": "Zr 0.000 0.000 0.000; C 0.963 3.972 1.310; C 0.582 2.614 0.637; C -0.831 2.758 0.031; C 1.645 2.299 -0.439; C 0.612 1.625 1.775; H 0.237 4.239 2.091; H 0.954 4.754 0.535; H 1.967 3.922 1.753; H -1.575 2.982 0.809; H -1.233 1.891 -0.544; H -0.838 3.566 -0.714; H 2.640 2.165 0.009; H 1.691 3.122 -1.167; H 1.467 1.415 -1.094; H 1.579 1.263 2.147; H -0.222 1.603 2.487; Cl -0.487 -0.151 -2.238; Cl 1.773 -1.372 0.409; Cl -1.822 -0.743 1.150"}}, {"species": "Zr(CH2tBu)Cl3⁻", "spin": "doublet", "⟨S²⟩_in_ωB97M-V": 0.75, "starts_relaxed": {"by the learned potential": 24, "by DFT": 2}, "in_ωB97X-D3(BJ)": {"parts": [{"part": "Zr", "count": 1, "Hirshfeld_charge_e": 0.38, "Hirshfeld_spin": 0.82}, {"part": "CH2tBu", "count": 1, "distances_Å": {"Zr–C": 2.266}, "Hirshfeld_charge_e": -0.36, "Hirshfeld_spin": 0.06}, {"part": "Cl", "count": 3, "distances_Å": {"Zr–Cl": 2.444}, "Hirshfeld_charge_e": -0.35, "Hirshfeld_spin": 0.04}], "angles_degrees": {"C–Zr–Cl": [97, 98, 123], "Cl–Zr–Cl": [104, 105, 132]}, "zero_point_energy_eV": 4.117, "atoms_Å": "Zr 0.000 0.000 0.000; C 1.123 -0.342 -3.316; C 0.523 -1.659 -2.797; C -0.973 -1.697 -3.148; C 1.226 -2.836 -3.499; C 0.695 -1.745 -1.267; H 0.585 0.529 -2.905; H 1.064 -0.279 -4.418; H 2.180 -0.245 -3.018; H -1.507 -0.856 -2.675; H -1.435 -2.634 -2.792; H -1.131 -1.631 -4.240; H 2.308 -2.825 -3.285; H 1.095 -2.797 -4.597; H 0.823 -3.799 -3.140; H 0.176 -2.650 -0.890; H 1.770 -1.896 -1.027; Cl -1.640 1.634 -0.783; Cl -1.160 -1.262 1.734; Cl 2.105 1.238 -0.005"}}], "notes_on_the_results": {"doubts": ["The methods disagree on the spin of ZrCl3⁻: the triplet is lower in PBE0-D3(BJ), by up to 0.02 eV. The relaxed ZrCl3⁻ is taken as the singlet in every method.", "In the reference determinant of B2GP-PLYP-D3(BJ), ZrCl3⁻ is a mixture of spins (⟨S²⟩ is 0.62, against 0.00 for a pure singlet), which makes B2GP-PLYP-D3(BJ) less sure.", "The methods disagree on the spin of Zr(CH2tBu)Cl2⁻: the triplet is lower in PBE0-D3(BJ), by up to 0.02 eV. The relaxed Zr(CH2tBu)Cl2⁻ is taken as the singlet in every method."]}, "run_times": ["ωB97X-D3(BJ) relaxations of a neutral species, with its vibrations, and its single points in four functionals and with spin–orbit coupling, and its ions at that structure, its Hartree–Fock orbitals and its dipole in small fields, in PySCF (20 atoms): 917 s on 16 vCPUs (AMD EPYC).", "search over the ions' shapes, conformers and spins, with the learned potential OrbMol-v2, 4 runs (4 to 20 atoms): 20 to 210 s each on 4 vCPUs (AMD EPYC).", "ωB97X-D3(BJ) relaxations of a cation, with its vibrations, and its single points in four functionals and with spin–orbit coupling, in PySCF (20 atoms): 1,163 s on 16 vCPUs (AMD EPYC).", "ωB97X-D3(BJ) relaxations of an anion, with its vibrations, and its single points in four functionals and with spin–orbit coupling, in PySCF (20 atoms): 957 s on 16 vCPUs (AMD EPYC).", "ωB97X-D3(BJ) relaxations of a neutral species, with its vibrations, and its single points in four functionals and with spin–orbit coupling, and its ions at that structure, its Hartree–Fock orbitals and its dipole in small fields, in PySCF, 3 runs (1 to 16 atoms): 20 to 777 s each on 4 vCPUs (AMD EPYC).", "ωB97X-D3(BJ) relaxations of a cation, with its vibrations, and its single points in four functionals and with spin–orbit coupling, in PySCF, 3 runs (1 to 16 atoms): 14 to 283 s each on 4 vCPUs (AMD EPYC).", "ωB97X-D3(BJ) relaxations of an anion, with its vibrations, and its single points in four functionals and with spin–orbit coupling, in PySCF, 3 runs (1 to 16 atoms): 13 to 1,141 s each on 4 vCPUs (AMD EPYC).", "search over shapes, conformers and spins, with the learned potential OrbMol-v2 (19 atoms): 31 s on 4 vCPUs (Intel Xeon).", "ωB97X-D3(BJ) relaxations of a neutral species, with its vibrations, and its single points in four functionals and with spin–orbit coupling, and its ions at that structure, its Hartree–Fock orbitals and its dipole in small fields, in PySCF (19 atoms): 2,564 s on 8 vCPUs (Intel Xeon).", "ωB97X-D3(BJ) relaxations of a cation, with its vibrations, and its single points in four functionals and with spin–orbit coupling, in PySCF (19 atoms): 1,433 s on 8 vCPUs (Intel Xeon).", "ωB97X-D3(BJ) relaxations of an anion, with its vibrations, and its single points in four functionals and with spin–orbit coupling, in PySCF (19 atoms): 3,465 s on 8 vCPUs (AMD EPYC)."]}